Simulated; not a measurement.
{"formula": "Ti5TaZn4", "space_group": "P4/mmm", "property": "relaxed structure and formation energy", "method": {"name": "r²SCAN", "program": "dft", "known_error": "On alloys and other crystals with few anions or none in our tests, it missed measured formation enthalpies by 0.05 eV per atom and volumes by 1.5% on average. Its competing phases and elements may have used any of our builds. Put on one zero, their energies agreed within 0.13 meV per atom in nine of ten, but about one magnetic run in fifty ended in another state."}, "notes": ["A learned potential took the relaxation's first steps, and DFT finished it. No distortion of lower symmetry was looked for, except any that an order of spins or orbitals brings, so the crystal may be unstable against one.", "The values with spin–orbit coupling rest on a further run, with no atom moved and the spins started along c. All the others leave it out.", "The hull is built from a list of measured and predicted phases of these elements, in the same method. Most of those were relaxed by a learned potential and then loosely by DFT, which in a few left the potential's cell as it was.", "In our tests the cohesive energies of 22 transition metals missed by 0.4 eV per atom on average, and a compound carries its elements' errors in proportion.", "The states at the Fermi level are averaged over about 0.1 eV.", "A label such as Ti1 counts that element's sites, in the structure's order.", "The formation energy is relative to ω-Ti (lower in r²SCAN than its usual form), bcc Ta and hcp Zn.", "Our list of phases has no other structure of this formula, so none was compared.", "r²SCAN can give a metal moments that are too large, or that the real one lacks, and can choose the wrong order."], "values": {"formation_energy_eV_per_atom": -0.171, "energy_above_hull_meV_per_atom": 41, "cohesive_energy_eV_per_atom": 3.9, "band_gap_eV": 0.0, "states_at_fermi_level_per_eV_per_atom": 0.57, "unenhanced_sommerfeld_coefficient_mJ_per_K2_per_mol_of_atoms": 1.33, "density_g_per_cm3": 7.12, "volume_Å3_per_atom": 15.9, "magnetic_order": "antiferromagnetic", "kind_of_order_is_decided_in_this_method": true, "net_moment_μB_per_formula_unit": 0.0, "formation_energy_with_spin_orbit_eV_per_atom": -0.174, "band_gap_with_spin_orbit_eV": 0.0, "states_at_fermi_level_with_spin_orbit_per_eV_per_atom": 0.55, "dimensions_of_bonding": 3, "is_polar": false, "nearest_neighbours_Å": {"Ti–Zn": 2.72, "Ti–Ta": 2.8}, "neighbours": {"Ti1": "8 Zn at 2.72 Å and 6 Ti (2 at 3.02 and 4 at 3.21 Å)", "Ti2": "8 Zn (4 at 2.73 and 4 at 2.74 Å) and 6 Ti (1 at 3.02, 1 at 3.06 and 4 at 3.21 Å)", "Ti3": "4 Zn at 2.73 Å, 4 Ta at 2.80 Å and 6 Ti (1 at 3.06, 4 at 3.21 and 1 at 3.30 Å)", "Ta": "8 Ti at 2.80 Å, 2 Zn at 3.18 Å and 4 Ta at 3.21 Å", "Zn1": "8 Ti (4 at 2.72 and 4 at 2.73 Å) and 6 Zn (1 at 3.00, 1 at 3.05 and 4 at 3.21 Å)", "Zn2": "8 Ti (4 at 2.73 and 4 at 2.74 Å), 5 Zn (1 at 3.05 and 4 at 3.21 Å) and 1 Ta at 3.18 Å"}, "lowest_mixture_of_other_formulas": [{"formula": "TiZn", "space_group": "P4/mmm", "share_of_atoms": 0.6, "formation_energy_eV_per_atom": -0.263, "structure_is_by_analogy": true}, {"formula": "Ti2Zn", "space_group": "I4/mmm", "share_of_atoms": 0.3, "formation_energy_eV_per_atom": -0.18, "structure_is_from": "the Materials Project"}, {"formula": "Ta", "space_group": "P-42_1m", "share_of_atoms": 0.1, "formation_energy_eV_per_atom": -0.01, "lies_below_the_elements_reference": true, "structure_is_from": "the Materials Project"}], "energy_above_that_mixture_meV_per_atom": 41}, "structure": {"cell": {"a": 3.207, "c": 15.46}, "sites": [["Ti", "1a", 0, 0, 0], ["Ti", "2g", 0, 0, 0.1953], ["Ti", "2g", 0, 0, 0.3932], ["Ta", "1d", 0.5, 0.5, 0.5], ["Zn", "2h", 0.5, 0.5, 0.097], ["Zn", "2h", 0.5, 0.5, 0.2945]], "relaxed_in": "r²SCAN", "before_relaxation": {"source": "a calculated one from the Alexandria database", "space_group": "P4/mmm", "cell": {"a": 3.176, "c": 15.914}, "sites": [["Ti", "1a", 0, 0, 0], ["Ti", "2g", 0, 0, 0.1953], ["Ti", "2g", 0, 0, 0.3943], ["Ta", "1d", 0.5, 0.5, 0.5], ["Zn", "2h", 0.5, 0.5, 0.0972], ["Zn", "2h", 0.5, 0.5, 0.2939]]}}, "run_times": {"relaxation_and_ground_state": ["The learned potential PET-MAD, first guess at the structure, which DFT may not use (10 atoms): 14 s on 4 vCPUs (AMD EPYC).", "r²SCAN single point, 22 runs (10 atoms): from 10 s (256 k-points, light settings) to 44 s (512 k-points, spin-polarised) on 4 vCPUs (AMD EPYC), summing to 8.6 min.", "r²SCAN single point, 10 runs (spin-polarised): from 13 s (20 atoms, 128 k-points, light settings) to 35 s (20 atoms, 288 k-points) on 16 vCPUs (AMD EPYC), summing to 3.2 min.", "r²SCAN relaxation, 10 runs: from 7 s (10 atoms, 288 k-points, 4 steps) to 78 s (20 atoms, 288 k-points, spin-polarised, 7 steps) on 16 vCPUs (AMD EPYC), summing to 5.1 min.", "r²SCAN single point with band energies (20 atoms, 288 k-points, bands at 91 k-points, spin-polarised): 50 s on 16 vCPUs (AMD EPYC).", "r²SCAN single point with density of states (20 atoms, 81 k-points, 648-point k-mesh for the density of states, spin-polarised): 34 s on 16 vCPUs (AMD EPYC).", "r²SCAN+SOC single point with density of states (20 atoms, 81 k-points, 648-point k-mesh for the density of states): 93 s on 16 vCPUs (AMD EPYC).", "Together these used 3.6 vCPU-hours."]}}